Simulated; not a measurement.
{"material": "ErAs on SiGe(110)", "family": "metallic compounds on silicon and germanium", "design": {"semiconductor": "SiGe", "face": "(110)", "contact": "ErAs"}, "name": "ErAs on SiGe(110)", "semiconductor": "SiGe", "semiconductor_face": "(110)", "contact": "ErAs", "contact_structure": "rock salt", "contact_space_group": "Fm-3m", "spin": "none, so any magnetic order is left out", "terminating_element": null, "segregated_element": null, "method": "Periodic cells of alternating semiconductor and contact, each with two interfaces and its own orientation of the contact, which takes the strain. The learned potential PET-MAD chose each cell's endings and arrangement. Our DFT code then relaxed all but the semiconductor's middle in r²SCAN (PAW, 480 eV). A barrier joins r²SCAN's Fermi level to the bulk's HSE06 band edges through the electrostatic potential in that middle, with spin–orbit coupling in the valence edge. It and the interface energy are means of the cell's two interfaces. The interface energy is against the bulk semiconductor and the strained contact, whose strain energy is the learned potential's, at the chemical potentials given, which are in the middle of any range that is left free, and against the pure element for any added atoms. That with no reservoir has each cell at the potentials that favour it least, of those that the two crystals allow. A relaxation has settled once its forces are under 0.12 eV/Å and the next step promises under 0.03 eV, or once they are under 0.35 eV/Å and two steps have gained under 0.03 eV.", "check_against_measurements": {"summary": "This method failed its comparison with measurements on such contacts. Against published barriers of 12 compound contacts on Si and Ge, half of them sputtered nitrides and most with one reading, it was 0.30 eV off (root mean square). The difference between two contacts was 0.36 eV off, which is worse than the 0.26 eV of predicting none, and had the right sign in only 7 of 18 pairs that differ by 0.2 eV or more. Three of the nitrides, including the worst miss, had an amorphous layer at the interface, which the calculation lacks, but it fails without them too. SiGe and interface energies are unchecked. So these values are this method's, and aren't known to be a real contact's.", "properties": {}}, "known_limit": "Where our DFT code holds a lanthanide's 4f shell in the core, it uses pslibrary's PAW files with an added f projector. That projector was set by agreement with VASP, so a repeat in VASP isn't wholly independent.", "notes": ["arsenic's chemical potential is against its layers as r²SCAN relaxed them, which lie much further apart than in grey arsenic", "the 4f electrons of Er are held in the core, as for a trivalent atom", "every interface is clean and at 0 K; the search lets the outer 3 to 4 Å of each crystal mix, which for a reactive metal can take up most or all of the contact, as that may be only 11 Å thick", "the search is short and can miss the lowest arrangement, and the barriers have no image lowering or band bending", "the k-mesh is shifted to leave out the zone's centre, so states at a band's very edge aren't sampled; a negative barrier means that the Fermi level lies in the band, and its size is rough", "VASP supplied the band edges' small steps from the k-mesh to the true extrema, and the spin–orbit shift", "the learned potential was given Y in place of Er", "SiGe is an ordered crystal, which stands for the alloy with equal parts"], "electron_barrier_eV": 0.65, "hole_barrier_eV": 0.38, "hse06_band_gap_eV": 1.03, "interface_energy_J_per_m2": 1.0, "interface_energy_with_no_reservoir_J_per_m2": 1.67, "values_are": "means over the cells", "cells_without_a_result": 0, "barrier_standard_error_eV": 0.08, "barrier_standard_error_is": "from the 0.14 eV by which such a contact's cells usually scatter", "chemical_potentials_against_the_elements_eV": {"Si": 0.01, "Ge": 0.01, "Er": -1.8, "As": -1.8}, "cells": [{"contact_face": "(110)", "contact_strains_percent": [-3.5, -3.5], "area_angstrom2": 43.5, "formula": "As10Er14Ge26Si24", "electron_barrier_eV": 0.6, "hole_barrier_eV": 0.43, "interface_energy_J_per_m2": 0.65, "rough_electron_barriers_at_the_semiconductors_upper_and_lower_faces_from_the_field_in_its_middle_eV": [0.72, 0.48], "k_mesh": [4, 4, 1], "largest_force_eV_per_angstrom": 0.075, "relaxation_settled": true, "thickest_mixed_layer_angstrom": 0.0, "contact_atoms": 24, "contact_atoms_over_3.6_angstrom_from_the_semiconductors": 15, "structure_from_the_learned_potential": {"lattice_angstrom": [[3.921, 5.545, 0.0], [-3.921, 5.545, 0.0], [-1.876, 1.712, 37.063]], "species": ["As", "As", "Er", "Er", "Er", "Er", "Ge", "Si", "Si", "Si", "Si", "Ge", "Ge", "Ge", "Si", "Si", "Ge", "Si", "Si", "Ge", "Ge", "Si", "Si", "Ge", "Ge", "Si", "Si", "Ge", "Ge", "Si", "Si", "Ge", "Ge", "Si", "Si", "Ge", "Ge", "Si", "Si", "Ge", "Ge", "Si", "Si", "Ge", "Ge", "Ge", "Ge", "Si", "Si", "Ge", "Si", "Si", "Ge", "Ge", "Ge", "Ge", "Er", "Er", "Er", "Er", "As", "As", "Er", "Er", "As", "As", "Er", "Er", "As", "As", "Er", "Er", "As", "As"], "cartesian_positions_angstrom": [[0.008, 5.477, -14.378], [0.007, 11.0, -14.362], [0.018, 8.226, -14.3], [0.0, 2.689, -14.228], [1.987, 5.452, -12.317], [-1.976, 5.444, -12.32], [-1.773, 8.24, -11.906], [1.834, 8.239, -11.904], [-0.007, 3.515, -11.224], [0.008, 11.022, -10.012], [0.012, 5.443, -9.805], [1.987, 6.975, -9.791], [-1.962, 6.944, -9.758], [0.005, 9.755, -7.932], [1.937, 8.331, -7.833], [-1.926, 8.33, -7.826], [0.007, 4.127, -7.806], [-3.918, 5.54, -5.913], [0.002, 5.539, -5.869], [-1.95, 6.925, -5.879], [1.958, 6.926, -5.883], [-1.96, 8.317, -3.921], [-1.96, 2.772, -3.921], [0.0, 9.703, -3.921], [0.0, 4.158, -3.921], [0.0, 0.0, -1.96], [0.0, 5.545, -1.96], [-1.96, 6.931, -1.96], [1.96, 6.931, -1.96], [-1.96, 8.317, 0.0], [-1.96, 2.772, 0.0], [0.0, 9.703, 0.0], [0.0, 4.158, 0.0], [-3.921, 5.545, 1.96], [0.0, 5.545, 1.96], [-1.96, 6.931, 1.96], [1.96, 6.931, 1.96], [1.96, 2.772, 3.921], [-1.96, 2.772, 3.921], [0.0, 9.703, 3.921], [0.0, 4.158, 3.921], [-3.924, 5.542, 5.89], [-0.009, 5.55, 5.886], [-1.97, 6.929, 5.863], [1.959, 6.936, 5.907], [0.013, 9.662, 7.825], [-0.012, 4.154, 7.837], [-1.974, 8.306, 7.818], [1.974, 8.283, 7.918], [-2.055, 6.921, 9.766], [-0.034, 5.566, 9.793], [3.654, 5.34, 9.877], [1.924, 7.041, 9.965], [2.101, 3.635, 11.029], [-0.111, 4.389, 11.904], [0.356, 9.933, 12.034], [0.06, 1.621, 12.255], [0.092, 7.169, 12.323], [2.056, 4.402, 14.23], [-1.854, 4.403, 14.351], [2.058, 7.171, 14.346], [-1.888, 7.172, 14.348], [0.087, 7.173, 16.431], [0.093, 1.628, 16.436], [0.078, 9.946, 16.404], [0.119, 4.401, 16.409], [-1.865, 4.4, 18.535], [2.057, 4.401, 18.55], [-1.867, 7.174, 18.525], [2.051, 7.175, 18.527], [0.088, 7.173, 20.621], [0.097, 1.632, 20.621], [0.109, 9.95, 20.672], [0.082, 4.405, 20.676]]}, "structure_relaxed_in_r2scan": {"lattice_angstrom": [[3.921, 5.545, 0.0], [-3.921, 5.545, 0.0], [-1.885, 1.732, 36.831]], "species": ["As", "As", "Er", "Er", "Er", "Er", "Ge", "Si", "Si", "Si", "Si", "Ge", "Ge", "Ge", "Si", "Si", "Ge", "Si", "Si", "Ge", "Ge", "Si", "Si", "Ge", "Ge", "Si", "Si", "Ge", "Ge", "Si", "Si", "Ge", "Ge", "Si", "Si", "Ge", "Ge", "Si", "Si", "Ge", "Ge", "Si", "Si", "Ge", "Ge", "Ge", "Ge", "Si", "Si", "Ge", "Si", "Si", "Ge", "Ge", "Ge", "Ge", "Er", "Er", "Er", "Er", "As", "As", "Er", "Er", "As", "As", "Er", "Er", "As", "As", "Er", "Er", "As", "As"], "cartesian_positions_angstrom": [[0.009, 5.478, -14.245], [0.009, 10.975, -14.27], [0.019, 8.22, -14.283], [0.003, 2.678, -14.203], [2.024, 5.466, -12.259], [-2.009, 5.455, -12.256], [-1.76, 8.26, -11.875], [1.855, 8.254, -11.863], [0.007, 3.545, -11.272], [-0.0, 11.063, -9.985], [0.006, 5.411, -9.804], [1.953, 6.963, -9.783], [-1.955, 6.943, -9.755], [0.004, 9.779, -7.922], [1.911, 8.328, -7.826], [-1.905, 8.331, -7.818], [0.003, 4.098, -7.813], [-3.919, 5.547, -5.905], [0.001, 5.528, -5.871], [-1.947, 6.926, -5.874], [1.95, 6.926, -5.877], [-1.96, 8.317, -3.921], [-1.96, 2.772, -3.921], [0.0, 9.703, -3.921], [0.0, 4.158, -3.921], [0.0, 0.0, -1.96], [0.0, 5.545, -1.96], [-1.96, 6.931, -1.96], [1.96, 6.931, -1.96], [-1.96, 8.317, 0.0], [-1.96, 2.772, 0.0], [0.0, 9.703, 0.0], [0.0, 4.158, 0.0], [-3.921, 5.545, 1.96], [0.0, 5.545, 1.96], [-1.96, 6.931, 1.96], [1.96, 6.931, 1.96], [1.96, 2.772, 3.921], [-1.96, 2.772, 3.921], [0.0, 9.703, 3.921], [0.0, 4.158, 3.921], [-3.914, 5.541, 5.888], [-0.008, 5.546, 5.888], [-1.965, 6.938, 5.87], [1.962, 6.932, 5.904], [0.037, 9.676, 7.842], [-0.015, 4.15, 7.846], [-1.954, 8.32, 7.837], [1.976, 8.268, 7.913], [-2.043, 6.936, 9.788], [-0.015, 5.546, 9.808], [3.669, 5.354, 9.895], [1.925, 7.038, 9.986], [2.102, 3.615, 11.02], [-0.112, 4.369, 11.919], [0.366, 9.925, 12.034], [0.047, 1.609, 12.241], [0.103, 7.162, 12.311], [2.048, 4.409, 14.26], [-1.864, 4.411, 14.383], [2.046, 7.188, 14.291], [-1.894, 7.18, 14.286], [0.083, 7.186, 16.384], [0.083, 1.638, 16.391], [0.071, 9.958, 16.36], [0.119, 4.414, 16.36], [-1.873, 4.408, 18.452], [2.048, 4.408, 18.462], [-1.874, 7.18, 18.448], [2.044, 7.182, 18.452], [0.08, 7.177, 20.512], [0.092, 1.636, 20.511], [0.108, 9.952, 20.547], [0.071, 4.407, 20.551]]}}, {"contact_face": "(100)", "contact_strains_percent": [2.4, -3.5], "area_angstrom2": 65.2, "formula": "As19Er20Ge38Si34", "electron_barrier_eV": 0.73, "hole_barrier_eV": 0.3, "interface_energy_J_per_m2": 1.33, "k_mesh": [6, 2, 1], "largest_force_eV_per_angstrom": 0.071, "relaxation_settled": true, "thickest_mixed_layer_angstrom": 0.0, "contact_atoms": 39, "contact_atoms_over_3.6_angstrom_from_the_semiconductors": 25, "structure_from_the_learned_potential": {"lattice_angstrom": [[0.0, 5.545, 0.0], [-11.762, 0.0, 0.0], [3.491, -0.037, 38.341]], "species": ["As", "Er", "Er", "Er", "As", "As", "Er", "As", "Er", "As", "Er", "Er", "As", "As", "As", "Er", "Ge", "Ge", "Ge", "Ge", "Si", "Si", "Si", "Ge", "Ge", "Si", "Ge", "Ge", "Ge", "Si", "Si", "Si", "Si", "Si", "Ge", "Ge", "Ge", "Si", "Si", "Si", "Ge", "Ge", "Ge", "Si", "Si", "Si", "Ge", "Ge", "Ge", "Si", "Si", "Si", "Ge", "Ge", "Ge", "Si", "Si", "Si", "Ge", "Ge", "Ge", "Si", "Si", "Si", "Ge", "Ge", "Ge", "Si", "Si", "Si", "Ge", "Ge", "Ge", "Si", "Si", "Ge", "Ge", "Ge", "Si", "Ge", "Ge", "Si", "Si", "Si", "Ge", "Ge", "Si", "Ge", "As", "Er", "Er", "Er", "As", "Er", "As", "As", "As", "Er", "Er", "Er", "As", "Er", "As", "Er", "Er", "Er", "Er", "As", "As", "As", "As"], "cartesian_positions_angstrom": [[-3.916, 2.396, -16.538], [-3.916, 5.162, -16.531], [-6.884, 2.428, -16.496], [-0.949, 2.425, -16.494], [-6.855, 5.198, -16.458], [-0.98, 5.195, -16.465], [-9.799, 5.169, -16.433], [-9.797, 2.396, -16.399], [-3.917, 2.414, -13.729], [-3.917, 5.215, -13.636], [-6.94, 5.165, -13.59], [-0.898, 5.164, -13.597], [-9.798, 5.117, -13.533], [-6.857, 2.385, -13.453], [-0.977, 2.385, -13.453], [-9.799, 2.345, -13.372], [-3.905, 4.172, -11.39], [-6.359, 3.392, -11.166], [-1.453, 3.393, -11.162], [-9.793, 1.34, -10.306], [-0.003, 5.369, -9.964], [-7.82, 5.375, -9.968], [-3.912, 0.278, -9.715], [-6.037, 1.431, -9.671], [-1.782, 1.428, -9.673], [-9.796, 2.614, -8.065], [-3.914, 4.227, -7.841], [-7.899, 4.131, -7.888], [-11.691, 4.126, -7.884], [-1.929, 2.82, -7.75], [-5.904, 2.823, -7.748], [0.042, -0.015, -5.914], [-7.877, -0.015, -5.914], [-3.918, 0.014, -5.86], [-1.939, 1.369, -5.851], [-9.797, 1.416, -5.939], [-5.894, 1.369, -5.851], [-9.802, 2.772, -3.921], [-5.881, 2.772, -3.921], [-1.96, 2.772, -3.921], [0.0, 4.158, -3.921], [-7.841, 4.158, -3.921], [-3.921, 4.158, -3.921], [-7.841, 0.0, -1.96], [-3.921, 0.0, -1.96], [0.0, 0.0, -1.96], [-9.802, 1.386, -1.96], [-5.881, 1.386, -1.96], [-1.96, 1.386, -1.96], [-5.881, 2.772, 0.0], [-1.96, 2.772, 0.0], [-9.802, 2.772, 0.0], [-7.841, 4.158, 0.0], [-3.921, 4.158, 0.0], [0.0, 4.158, 0.0], [-3.921, 0.0, 1.96], [0.0, 0.0, 1.96], [-7.841, 0.0, 1.96], [-5.881, 1.386, 1.96], [-1.96, 1.386, 1.96], [-9.802, 1.386, 1.96], [-1.96, 2.772, 3.921], [-9.802, 2.772, 3.921], [-5.881, 2.772, 3.921], [-3.921, 4.158, 3.921], [0.0, 4.158, 3.921], [-7.841, 4.158, 3.921], [-0.01, -0.013, 5.914], [-7.82, -0.0, 5.882], [-3.945, -0.018, 5.921], [-1.966, 1.376, 5.864], [-9.819, 1.356, 5.823], [-5.868, 1.405, 5.919], [-9.829, 2.78, 7.72], [-1.959, 2.841, 7.758], [-7.816, 4.07, 7.772], [-3.963, 4.15, 7.914], [0.008, 4.243, 7.968], [-5.885, 2.634, 8.008], [-9.679, 1.411, 9.642], [-1.983, 1.54, 9.728], [-7.938, 5.301, 9.809], [-3.745, 5.385, 10.027], [-11.75, 0.217, 10.042], [-6.019, 1.292, 10.168], [-8.256, 3.004, 10.903], [-2.337, 3.566, 11.118], [-0.492, 4.882, 12.28], [-3.363, 2.471, 13.06], [-9.186, 5.069, 13.064], [-0.418, 2.149, 13.046], [-6.315, 2.358, 13.099], [-9.288, 2.298, 13.151], [-3.58, 5.242, 13.16], [-6.362, 5.132, 13.215], [-0.422, 2.352, 15.915], [-9.287, 5.14, 15.985], [-3.366, 2.422, 16.028], [-9.218, 2.373, 16.046], [-0.429, 5.12, 16.046], [-3.35, 5.191, 16.023], [-6.327, 5.15, 16.065], [-6.298, 2.379, 16.061], [-6.304, 2.372, 18.976], [-3.383, 5.155, 18.946], [-0.425, 2.366, 18.897], [-9.234, 5.142, 18.931], [-3.36, 2.385, 18.948], [-0.427, 5.14, 18.904], [-9.25, 2.372, 18.958], [-6.31, 5.146, 18.979]]}, "structure_relaxed_in_r2scan": {"lattice_angstrom": [[0.0, 5.545, 0.0], [-11.762, 0.0, 0.0], [3.511, -0.023, 38.113]], "species": ["As", "Er", "Er", "Er", "As", "As", "Er", "As", "Er", "As", "Er", "Er", "As", "As", "As", "Er", "Ge", "Ge", "Ge", "Ge", "Si", "Si", "Si", "Ge", "Ge", "Si", "Ge", "Ge", "Ge", "Si", "Si", "Si", "Si", "Si", "Ge", "Ge", "Ge", "Si", "Si", "Si", "Ge", "Ge", "Ge", "Si", "Si", "Si", "Ge", "Ge", "Ge", "Si", "Si", "Si", "Ge", "Ge", "Ge", "Si", "Si", "Si", "Ge", "Ge", "Ge", "Si", "Si", "Si", "Ge", "Ge", "Ge", "Si", "Si", "Si", "Ge", "Ge", "Ge", "Si", "Si", "Ge", "Ge", "Ge", "Si", "Ge", "Ge", "Si", "Si", "Si", "Ge", "Ge", "Si", "Ge", "As", "Er", "Er", "Er", "As", "Er", "As", "As", "As", "Er", "Er", "Er", "As", "Er", "As", "Er", "Er", "Er", "Er", "As", "As", "As", "As"], "cartesian_positions_angstrom": [[-3.916, 2.391, -16.481], [-3.916, 5.159, -16.506], [-6.881, 2.425, -16.441], [-0.95, 2.419, -16.439], [-6.855, 5.194, -16.407], [-0.98, 5.188, -16.413], [-9.798, 5.174, -16.368], [-9.797, 2.398, -16.345], [-3.915, 2.412, -13.697], [-3.916, 5.215, -13.648], [-6.934, 5.161, -13.571], [-0.898, 5.16, -13.576], [-9.798, 5.12, -13.459], [-6.881, 2.384, -13.485], [-0.947, 2.385, -13.483], [-9.797, 2.348, -13.411], [-3.918, 4.156, -11.402], [-6.397, 3.445, -11.185], [-1.438, 3.444, -11.185], [-9.799, 1.352, -10.306], [0.013, 5.389, -9.926], [-7.85, 5.389, -9.926], [-3.919, 0.29, -9.74], [-6.049, 1.447, -9.705], [-1.788, 1.446, -9.705], [-9.801, 2.61, -8.048], [-3.92, 4.228, -7.854], [-7.905, 4.131, -7.866], [-11.696, 4.13, -7.866], [-1.931, 2.818, -7.76], [-5.908, 2.818, -7.76], [0.037, -0.008, -5.897], [-7.877, -0.009, -5.897], [-3.92, 0.014, -5.863], [-1.947, 1.372, -5.858], [-9.8, 1.414, -5.933], [-5.893, 1.371, -5.858], [-9.802, 2.772, -3.921], [-5.881, 2.772, -3.921], [-1.96, 2.772, -3.921], [0.0, 4.158, -3.921], [-7.841, 4.158, -3.921], [-3.921, 4.158, -3.921], [-7.841, 0.0, -1.96], [-3.921, 0.0, -1.96], [0.0, 0.0, -1.96], [-9.802, 1.386, -1.96], [-5.881, 1.386, -1.96], [-1.96, 1.386, -1.96], [-5.881, 2.772, 0.0], [-1.96, 2.772, 0.0], [-9.802, 2.772, 0.0], [-7.841, 4.158, 0.0], [-3.921, 4.158, 0.0], [0.0, 4.158, 0.0], [-3.921, 0.0, 1.96], [0.0, 0.0, 1.96], [-7.841, 0.0, 1.96], [-5.881, 1.386, 1.96], [-1.96, 1.386, 1.96], [-9.802, 1.386, 1.96], [-1.96, 2.772, 3.921], [-9.802, 2.772, 3.921], [-5.881, 2.772, 3.921], [-3.921, 4.158, 3.921], [0.0, 4.158, 3.921], [-7.841, 4.158, 3.921], [-0.011, -0.009, 5.914], [-7.826, 0.013, 5.881], [-3.945, -0.016, 5.924], [-1.966, 1.373, 5.862], [-9.826, 1.363, 5.83], [-5.87, 1.405, 5.919], [-9.824, 2.776, 7.737], [-1.967, 2.824, 7.76], [-7.823, 4.091, 7.789], [-3.961, 4.144, 7.922], [0.002, 4.236, 7.976], [-5.897, 2.646, 7.996], [-9.717, 1.416, 9.683], [-2.016, 1.508, 9.734], [-7.93, 5.346, 9.85], [-3.743, 5.342, 10.067], [-11.79, 0.221, 10.024], [-5.986, 1.354, 10.206], [-8.218, 3.004, 10.858], [-2.297, 3.563, 11.094], [-0.453, 4.877, 12.301], [-3.397, 2.442, 13.039], [-9.156, 5.081, 13.031], [-0.428, 2.14, 13.02], [-6.315, 2.361, 13.112], [-9.277, 2.309, 13.105], [-3.561, 5.21, 13.113], [-6.343, 5.126, 13.126], [-0.398, 2.356, 15.84], [-9.253, 5.147, 15.903], [-3.341, 2.432, 15.948], [-9.192, 2.377, 15.966], [-0.406, 5.128, 15.918], [-3.326, 5.202, 15.937], [-6.298, 5.157, 15.986], [-6.274, 2.38, 15.982], [-6.282, 2.383, 18.854], [-3.36, 5.166, 18.819], [-0.404, 2.375, 18.759], [-9.217, 5.152, 18.805], [-3.338, 2.396, 18.824], [-0.405, 5.146, 18.753], [-9.232, 2.382, 18.828], [-6.288, 5.155, 18.857]]}}, {"contact_face": "(110)", "contact_strains_percent": [-3.5, -3.5], "area_angstrom2": 65.2, "formula": "As19Er21Ge41Si39", "electron_barrier_eV": 0.62, "hole_barrier_eV": 0.41, "interface_energy_J_per_m2": 1.03, "k_mesh": [4, 4, 1], "largest_force_eV_per_angstrom": 0.09, "relaxation_settled": true, "thickest_mixed_layer_angstrom": 0.0, "contact_atoms": 40, "contact_atoms_over_3.6_angstrom_from_the_semiconductors": 27, "structure_from_the_learned_potential": {"lattice_angstrom": [[3.921, 5.545, 0.0], [-7.841, 5.545, 0.0], [2.752, -1.59, 40.728]], "species": ["Er", "As", "As", "Er", "Er", "As", "Er", "Er", "Er", "As", "As", "Ge", "Ge", "Si", "Si", "Ge", "Ge", "Si", "Si", "Ge", "Ge", "Si", "Ge", "Si", "Si", "Si", "Ge", "Ge", "Si", "Ge", "Si", "Si", "Si", "Ge", "Ge", "Ge", "Si", "Si", "Si", "Ge", "Ge", "Ge", "Si", "Si", "Si", "Ge", "Ge", "Ge", "Si", "Si", "Si", "Ge", "Ge", "Ge", "Si", "Si", "Si", "Ge", "Ge", "Ge", "Si", "Si", "Si", "Ge", "Ge", "Ge", "Si", "Si", "Si", "Ge", "Ge", "Ge", "Ge", "Ge", "Ge", "Si", "Si", "Si", "Ge", "Si", "Si", "Si", "Ge", "Ge", "Ge", "Ge", "Si", "Si", "Ge", "Si", "As", "As", "Ge", "Er", "Er", "Er", "Er", "Er", "Er", "As", "As", "As", "Er", "As", "Er", "As", "Er", "As", "Er", "As", "Er", "As", "Er", "As", "Er", "As", "Er", "As", "Er", "As"], "cartesian_positions_angstrom": [[-0.473, 1.347, -16.331], [0.814, 5.974, -16.247], [-5.667, 7.812, -16.224], [-1.779, 5.133, -16.206], [-3.073, 8.815, -16.157], [-4.361, 4.178, -16.102], [1.493, 4.101, -14.225], [0.208, 7.79, -14.117], [-5.035, 6.094, -14.019], [-2.402, 6.988, -13.903], [-3.797, 10.772, -13.907], [-0.858, 2.167, -13.695], [-3.956, 4.168, -11.941], [-5.944, 8.198, -11.845], [-1.995, 8.187, -11.84], [0.067, 4.462, -11.805], [-3.96, 9.604, -11.698], [-1.814, 2.946, -11.658], [-3.944, 5.44, -9.875], [-1.996, 6.857, -9.833], [-5.856, 6.918, -9.826], [-3.912, 11.116, -9.82], [-1.918, 1.448, -9.777], [0.043, 5.617, -9.756], [-1.986, 8.282, -7.883], [-5.872, 8.308, -7.854], [-3.919, 9.706, -7.864], [-3.934, 4.121, -7.861], [-1.928, 2.801, -7.816], [0.034, 4.186, -7.83], [-3.928, 5.528, -5.9], [-7.835, 5.539, -5.891], [0.008, 5.558, -5.87], [-1.968, 6.925, -5.892], [-5.875, 6.929, -5.885], [1.975, 6.936, -5.874], [-1.96, 8.317, -3.921], [-5.881, 8.317, -3.921], [-1.96, 2.772, -3.921], [-3.921, 4.158, -3.921], [-3.921, 9.703, -3.921], [0.0, 4.158, -3.921], [-3.921, 5.545, -1.96], [0.0, 0.0, -1.96], [0.0, 5.545, -1.96], [-1.96, 6.931, -1.96], [-5.881, 6.931, -1.96], [1.96, 6.931, -1.96], [-1.96, 8.317, 0.0], [-5.881, 8.317, 0.0], [-1.96, 2.772, 0.0], [-3.921, 4.158, 0.0], [-3.921, 9.703, 0.0], [0.0, 4.158, 0.0], [-3.921, 5.545, 1.96], [-7.841, 5.545, 1.96], [0.0, 5.545, 1.96], [-1.96, 6.931, 1.96], [-5.881, 6.931, 1.96], [1.96, 6.931, 1.96], [-1.96, 8.317, 3.921], [1.96, 2.772, 3.921], [-1.96, 2.772, 3.921], [-3.921, 4.158, 3.921], [-3.921, 9.703, 3.921], [0.0, 4.158, 3.921], [-3.927, 5.548, 5.885], [-7.849, 5.536, 5.884], [0.004, 5.545, 5.886], [-1.957, 6.928, 5.888], [-5.891, 6.928, 5.89], [1.962, 6.936, 5.882], [-3.931, 9.67, 7.832], [-3.93, 4.165, 7.85], [0.006, 4.176, 7.86], [-1.96, 2.796, 7.831], [-1.961, 8.306, 7.861], [-5.899, 8.292, 7.873], [-1.926, 1.402, 9.773], [-3.954, 11.032, 9.796], [-3.945, 5.566, 9.81], [0.025, 5.585, 9.817], [-1.965, 6.904, 9.826], [-5.929, 6.888, 9.838], [-3.888, 4.089, 11.669], [-0.004, 4.135, 11.721], [-2.006, 8.354, 11.744], [-5.892, 8.275, 11.8], [-3.977, 9.816, 11.832], [-1.939, 2.615, 11.838], [-6.188, 7.12, 13.851], [0.312, 5.354, 13.873], [-4.919, 3.479, 13.903], [2.934, 6.247, 13.994], [-2.231, 4.359, 14.111], [-3.659, 8.157, 14.137], [0.978, 3.478, 16.063], [-0.322, 7.144, 16.071], [-5.562, 5.357, 16.074], [-1.622, 2.514, 16.113], [-2.942, 6.25, 16.111], [-4.262, 9.993, 16.131], [-3.594, 8.107, 18.223], [-6.207, 7.185, 18.19], [2.941, 6.257, 18.228], [0.327, 5.32, 18.183], [-2.288, 4.394, 18.213], [-0.98, 9.022, 18.175], [0.98, 3.492, 20.306], [-1.634, 2.559, 20.324], [-0.324, 7.168, 20.287], [-2.937, 6.24, 20.315], [-5.554, 5.329, 20.289], [-4.248, 9.956, 20.328], [-2.278, 4.395, 22.422], [-0.966, 8.994, 22.4], [-3.594, 8.089, 22.398], [-6.224, 7.204, 22.426], [2.936, 6.276, 22.428], [0.327, 5.347, 22.464]]}, "structure_relaxed_in_r2scan": {"lattice_angstrom": [[3.921, 5.545, 0.0], [-7.841, 5.545, 0.0], [2.769, -1.616, 40.534]], "species": ["Er", "As", "As", "Er", "Er", "As", "Er", "Er", "Er", "As", "As", "Ge", "Ge", "Si", "Si", "Ge", "Ge", "Si", "Si", "Ge", "Ge", "Si", "Ge", "Si", "Si", "Si", "Ge", "Ge", "Si", "Ge", "Si", "Si", "Si", "Ge", "Ge", "Ge", "Si", "Si", "Si", "Ge", "Ge", "Ge", "Si", "Si", "Si", "Ge", "Ge", "Ge", "Si", "Si", "Si", "Ge", "Ge", "Ge", "Si", "Si", "Si", "Ge", "Ge", "Ge", "Si", "Si", "Si", "Ge", "Ge", "Ge", "Si", "Si", "Si", "Ge", "Ge", "Ge", "Ge", "Ge", "Ge", "Si", "Si", "Si", "Ge", "Si", "Si", "Si", "Ge", "Ge", "Ge", "Ge", "Si", "Si", "Ge", "Si", "As", "As", "Ge", "Er", "Er", "Er", "Er", "Er", "Er", "As", "As", "As", "Er", "As", "Er", "As", "Er", "As", "Er", "As", "Er", "As", "Er", "As", "Er", "As", "Er", "As", "Er", "As"], "cartesian_positions_angstrom": [[-0.492, 1.359, -16.316], [0.791, 5.985, -16.171], [-5.69, 7.823, -16.17], [-1.796, 5.162, -16.186], [-3.087, 8.826, -16.15], [-4.369, 4.199, -16.048], [1.493, 4.112, -14.223], [0.182, 7.836, -14.119], [-5.047, 6.122, -14.019], [-2.41, 7.01, -13.894], [-3.811, 10.787, -13.899], [-0.836, 2.174, -13.687], [-3.974, 4.182, -11.952], [-5.902, 8.209, -11.845], [-1.996, 8.191, -11.824], [0.062, 4.409, -11.815], [-3.941, 9.613, -11.659], [-1.845, 2.92, -11.648], [-3.948, 5.429, -9.86], [-1.995, 6.841, -9.836], [-5.844, 6.926, -9.82], [-3.9, 11.13, -9.798], [-1.929, 1.433, -9.768], [0.046, 5.59, -9.764], [-1.986, 8.271, -7.878], [-5.862, 8.313, -7.854], [-3.909, 9.708, -7.854], [-3.938, 4.112, -7.858], [-1.931, 2.794, -7.817], [0.031, 4.178, -7.832], [-3.93, 5.523, -5.899], [-7.832, 5.543, -5.884], [0.012, 5.549, -5.874], [-1.967, 6.919, -5.891], [-5.872, 6.934, -5.887], [1.974, 6.937, -5.874], [-1.96, 8.317, -3.921], [-5.881, 8.317, -3.921], [-1.96, 2.772, -3.921], [-3.921, 4.158, -3.921], [-3.921, 9.703, -3.921], [0.0, 4.158, -3.921], [-3.921, 5.545, -1.96], [0.0, 0.0, -1.96], [0.0, 5.545, -1.96], [-1.96, 6.931, -1.96], [-5.881, 6.931, -1.96], [1.96, 6.931, -1.96], [-1.96, 8.317, 0.0], [-5.881, 8.317, 0.0], [-1.96, 2.772, 0.0], [-3.921, 4.158, 0.0], [-3.921, 9.703, 0.0], [0.0, 4.158, 0.0], [-3.921, 5.545, 1.96], [-7.841, 5.545, 1.96], [0.0, 5.545, 1.96], [-1.96, 6.931, 1.96], [-5.881, 6.931, 1.96], [1.96, 6.931, 1.96], [-1.96, 8.317, 3.921], [1.96, 2.772, 3.921], [-1.96, 2.772, 3.921], [-3.921, 4.158, 3.921], [-3.921, 9.703, 3.921], [0.0, 4.158, 3.921], [-3.927, 5.546, 5.892], [-7.851, 5.532, 5.887], [0.007, 5.548, 5.886], [-1.958, 6.935, 5.897], [-5.894, 6.93, 5.891], [1.965, 6.944, 5.887], [-3.939, 9.671, 7.836], [-3.924, 4.171, 7.869], [0.011, 4.187, 7.865], [-1.951, 2.805, 7.838], [-1.961, 8.314, 7.874], [-5.904, 8.289, 7.875], [-1.931, 1.422, 9.779], [-3.965, 11.036, 9.788], [-3.927, 5.583, 9.822], [0.018, 5.603, 9.825], [-1.96, 6.944, 9.858], [-5.93, 6.885, 9.848], [-3.84, 4.14, 11.729], [0.006, 4.157, 11.729], [-2.015, 8.468, 11.74], [-5.908, 8.281, 11.798], [-4.029, 9.856, 11.856], [-1.9, 2.622, 11.856], [-6.217, 7.158, 13.877], [0.32, 5.33, 13.904], [-4.925, 3.436, 13.908], [2.926, 6.24, 14.021], [-2.191, 4.308, 14.148], [-3.69, 8.148, 14.14], [0.98, 3.47, 16.099], [-0.32, 7.128, 16.108], [-5.558, 5.34, 16.104], [-1.626, 2.496, 16.105], [-2.944, 6.235, 16.04], [-4.254, 9.98, 16.093], [-3.593, 8.096, 18.187], [-6.206, 7.17, 18.148], [2.944, 6.238, 18.196], [0.323, 5.31, 18.149], [-2.291, 4.384, 18.185], [-0.983, 9.012, 18.126], [0.977, 3.482, 20.234], [-1.633, 2.55, 20.248], [-0.324, 7.162, 20.226], [-2.938, 6.234, 20.233], [-5.554, 5.325, 20.233], [-4.247, 9.94, 20.253], [-2.278, 4.39, 22.306], [-0.963, 8.979, 22.301], [-3.595, 8.088, 22.289], [-6.224, 7.191, 22.335], [2.937, 6.266, 22.308], [0.329, 5.339, 22.357]]}}], "notes_on_the_results": {"notes": ["the search could add or remove atoms at the chemical potentials given, as if from a reservoir, and the interface energy includes what that gained; had the two crystals been their only source, with pure elements left over, the same cells would give 1.67 J/m², or less if those elements reacted in turn"]}, "run_times": ["structure search with the learned potential PET-MAD, 3 runs (74 to 120 atoms): 295 to 485 s each on 16 vCPUs (AMD EPYC).", "r²SCAN relaxation in our DFT code, 3 runs (74 to 120 atoms): 48 to 122 s each on 16 vCPUs (AMD EPYC).", "r²SCAN single point in our DFT code (74 atoms): 216 s on 16 vCPUs (AMD EPYC).", "r²SCAN single point in our DFT code, 2 runs (111 to 120 atoms): 255 to 514 s each on 16 vCPUs (Intel Xeon)."]}